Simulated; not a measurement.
{"material": "amorphous Sb₇Ge₅Se₈₈", "family": "selector and phase-change alloys", "design": {"base": "Se", "second": "Sb", "second_percent": 7, "third": "Ge", "third_percent": 5, "fourth": null, "fourth_percent": 0}, "nominal_atomic_percent": {"Ge": 5.0, "Sb": 7.0, "Se": 88.0}, "method": "One cell of this glass, which learned potentials quenched from the melt and DFT then relaxed. One cell's values scatter about the glass's. The melts were cooled under a load, which was chosen to bring six trial glasses near their measured densities. So fast a quench leaves more disorder than a real glass has, and the composition may really crystallise or unmix. VASP then calculated the cells in r²SCAN+rVV10 at one k-point, without spin. A cell counts as relaxed if no force is over 0.15 eV/Å. A learned potential proposes how the ions follow a strain or a field, and directions in which it slides are pinned. That can leave one cell's modulus a fifth too high. The moduli are Voigt's averages, an upper bound. Neighbours are counted within 0.4 Å of the sum of their covalent radii but not across four-membered rings, and their means are over the atoms. The mean bond length averages each kind of bond's median. The formation energy is from the elements' crystals and molecules, whose runs had their own cutoff and k-meshes, with no correction. The electrons' responses are plain r²SCAN's. The spectrum is of independent electrons on a finer mesh, with the empty bands raised by HSE06's shift. Tauc's line is fitted where α is 100,000 to 400,000 per cm. The index is at 1550 nm, from that spectrum alone. The index leaves out the defects' absorption, below the Tauc gap or under 0.25 eV in r²SCAN. A nearly gapless cell's index can be a fifth from the others'.", "check_against_measurements": {"summary": "Against measurements on chalcogenide films and glasses, this method's mean error, and its root-mean-square error in a change, were: density 3% low and 4% (32 cases, and 1 with no value); Young's modulus 14% low and 20% (32 cases); index 7% high and 11% (18 cases); dielectric constant κ 4% high and 24% (8 cases, and 2 with no value); Tauc gap 22% low and 29% (27 cases). Over amorphous materials of all sorts, they were 1% high and 2% for 50 bond lengths, and 1% high and 13% for 53 coordination numbers. Between like materials the Tauc gap did no better than predicting no change. There were too few cases to judge dielectric constant κ. No formation energy or thermal conductivity was compared.", "properties": {"density": {"bar": "met", "least_change_taken_as_resolved": "10%"}, "Young's modulus": {"bar": "missed, with an error in a change of 20%, against a bar of 13% and 44% for predicting no change", "least_change_taken_as_resolved": "22%"}, "refractive index": {"bar": "missed, with an error in a change of 11%, against a bar of 3.5% and 22% for predicting no change", "least_change_taken_as_resolved": "13%"}, "mean bond length": {"bar": "missed, with an error in a change of 2.7% among films, against a bar of 2% and 22% for predicting no change", "least_change_taken_as_resolved": "4%"}, "mean coordination number": {"bar": "missed, with an error in a change of 13% (15% among films), against a bar of 10% and 69% for predicting no change", "least_change_taken_as_resolved": "17%"}}, "failed": {"Tauc gap, between like materials": "an error in a change of 29%, against a bar of 9% and 24% for predicting no change"}}, "atoms_in_the_cell": {"Ge": 5, "Sb": 6, "Se": 86}, "density_g_per_cm3": 4.358, "youngs_modulus_gpa": 12.358, "mean_coordination": 2.144, "mean_bond_length_angstrom": 2.41, "formation_energy_ev_per_atom": 0.008, "bulk_modulus_gpa": 10.797, "shear_modulus_gpa": 4.72, "failures": [], "structure_from_the_learned_potential": {"cubic_cell_side_angstrom": 14.483, "positions_angstrom": {"Ge": [[0.647, 7.95, 11.467], [4.409, 10.514, 7.878], [4.807, 2.031, 10.301], [2.325, 2.123, 12.069], [9.009, 1.344, 3.534]], "Sb": [[5.617, 10.862, 11.141], [7.229, 3.227, 8.463], [8.675, 9.631, 9.287], [2.054, 13.869, 4.399], [7.215, 9.376, 5.899], [2.737, 7.552, 8.962]], "Se": [[14.359, 1.288, 7.929], [11.57, 1.879, 9.804], [3.503, 8.492, 0.37], [8.564, 6.805, 0.705], [8.766, 1.796, 5.856], [4.025, 0.479, 11.889], [9.231, 6.509, 2.922], [8.979, 5.729, 6.221], [7.543, 6.549, 11.384], [5.04, 4.241, 7.429], [0.408, 11.225, 9.053], [14.013, 0.02, 4.195], [5.479, 0.112, 4.641], [12.689, 6.135, 2.547], [4.747, 3.363, 0.105], [12.192, 6.945, 0.437], [8.202, 0.423, 11.619], [7.689, 0.672, 13.881], [12.879, 3.606, 13.546], [5.711, 1.03, 8.382], [11.146, 5.145, 13.801], [7.886, 9.904, 3.411], [11.063, 10.024, 10.378], [13.185, 10.425, 7.714], [10.844, 4.43, 6.07], [0.043, 7.388, 9.275], [10.769, 11.584, 0.835], [9.676, 13.069, 11.562], [14.152, 10.708, 4.039], [4.475, 10.302, 1.588], [7.627, 11.944, 9.872], [2.163, 0.741, 8.027], [12.408, 12.592, 14.0], [8.707, 13.47, 3.241], [9.137, 2.482, 14.391], [5.678, 6.11, 4.307], [1.285, 8.809, 1.018], [13.638, 9.515, 12.486], [11.074, 1.465, 0.79], [3.97, 12.148, 9.558], [2.431, 3.236, 14.209], [6.176, 6.888, 0.815], [14.298, 2.738, 6.105], [1.349, 4.424, 3.709], [2.073, 6.201, 5.145], [0.574, 10.521, 14.063], [10.342, 0.204, 8.646], [10.732, 0.55, 6.397], [14.088, 4.484, 11.725], [5.596, 5.347, 13.618], [5.675, 8.804, 8.878], [1.173, 5.964, 12.673], [0.535, 13.347, 11.964], [5.674, 2.418, 4.258], [2.151, 13.185, 6.865], [9.876, 8.713, 3.475], [14.477, 1.059, 2.105], [10.209, 3.555, 10.706], [8.037, 8.647, 12.245], [6.605, 3.381, 11.006], [6.309, 10.863, 0.281], [5.708, 6.349, 6.651], [10.361, 9.019, 12.441], [0.133, 1.205, 11.976], [0.479, 5.519, 1.908], [10.846, 12.575, 2.973], [5.15, 13.667, 2.465], [2.374, 9.456, 7.224], [11.063, 2.357, 3.003], [5.582, 12.535, 13.29], [3.671, 0.513, 1.272], [13.099, 11.82, 5.789], [2.861, 3.415, 10.142], [1.456, 14.078, 1.039], [10.672, 5.579, 9.589], [11.468, 14.301, 12.684], [5.548, 11.383, 5.977], [3.663, 7.27, 3.859], [9.384, 10.394, 6.906], [1.967, 11.26, 4.141], [12.725, 5.928, 5.995], [2.831, 8.824, 11.24], [8.579, 6.2, 8.79], [13.516, 12.814, 10.247], [7.233, 2.55, 2.474], [14.201, 4.776, 7.371]]}}, "structure_relaxed_by_dft": {"cubic_cell_side_angstrom": 14.43, "positions_angstrom": {"Ge": [[0.535, 7.927, 11.376], [4.368, 10.438, 7.966], [4.787, 2.073, 10.188], [2.288, 2.209, 11.987], [8.958, 1.405, 3.522]], "Sb": [[5.433, 10.851, 11.326], [7.253, 3.265, 8.346], [8.639, 9.632, 9.324], [1.973, 13.752, 4.379], [7.328, 9.49, 5.987], [2.703, 7.421, 8.922]], "Se": [[14.204, 1.197, 7.821], [11.474, 1.749, 9.73], [3.665, 8.472, 0.224], [8.555, 6.983, 0.771], [8.626, 1.531, 5.868], [3.957, 0.531, 11.778], [9.171, 6.468, 3.015], [8.921, 5.52, 6.058], [7.666, 6.432, 11.303], [5.093, 4.399, 7.374], [0.449, 11.054, 8.988], [13.866, 14.26, 4.071], [5.292, 0.188, 4.72], [12.486, 5.997, 2.539], [4.819, 3.253, 14.358], [12.054, 6.917, 0.446], [8.218, 0.517, 11.614], [7.631, 0.809, 13.854], [12.756, 3.598, 13.459], [5.675, 1.092, 8.253], [11.025, 5.16, 13.66], [8.01, 9.975, 3.528], [10.98, 9.99, 10.478], [13.048, 10.373, 7.705], [10.767, 4.182, 6.072], [14.387, 7.318, 9.192], [10.956, 11.552, 0.983], [9.629, 13.033, 11.641], [14.11, 10.547, 4.065], [4.658, 10.141, 1.632], [7.488, 11.864, 10.055], [2.03, 0.599, 8.081], [12.502, 12.594, 14.006], [8.632, 13.568, 2.876], [9.072, 2.602, 14.397], [5.728, 6.281, 4.232], [1.452, 8.766, 0.875], [13.588, 9.56, 12.473], [11.014, 1.513, 0.823], [3.886, 12.121, 9.608], [2.474, 3.3, 14.136], [6.196, 6.811, 0.814], [14.361, 2.585, 5.943], [1.378, 4.394, 3.612], [2.08, 6.18, 5.049], [0.806, 10.504, 13.856], [10.321, 0.017, 8.571], [10.726, 0.469, 6.314], [14.044, 4.396, 11.642], [5.77, 5.24, 13.509], [5.531, 8.706, 9.044], [1.099, 5.95, 12.594], [0.708, 13.353, 11.799], [5.71, 2.515, 4.422], [2.038, 13.028, 6.857], [9.916, 8.626, 3.607], [14.351, 0.976, 2.023], [10.121, 3.467, 10.577], [7.954, 8.506, 12.275], [6.634, 3.356, 10.914], [6.387, 10.962, 0.321], [5.774, 6.524, 6.594], [10.226, 9.081, 12.587], [0.111, 1.215, 11.916], [0.336, 5.392, 1.843], [10.794, 12.674, 3.04], [5.066, 13.727, 2.539], [2.321, 9.398, 7.238], [11.064, 2.376, 3.062], [5.405, 12.608, 13.373], [3.581, 0.647, 1.338], [13.011, 11.724, 5.746], [2.857, 3.496, 10.063], [1.46, 14.019, 0.965], [10.687, 5.429, 9.376], [11.466, 14.253, 12.673], [5.504, 11.357, 6.075], [3.658, 7.362, 3.836], [9.399, 10.667, 7.057], [1.954, 11.126, 4.123], [12.61, 5.741, 5.87], [2.751, 8.735, 11.169], [8.621, 6.165, 8.608], [13.627, 12.816, 10.09], [7.144, 2.641, 2.558], [14.15, 4.637, 7.202]]}}, "run_times": ["melt and quench on a learned NEP in LAMMPS, and an anneal on PET-MAD-S 1.6, 6 runs (97 to 104 atoms): 882 to 1,382 s each on 4 vCPUs (AMD EPYC).", "r²SCAN+rVV10 relaxation in VASP, 6 runs (97 to 104 atoms): 542 to 2,393 s each on 16 vCPUs (AMD EPYC, Intel Xeon).", "r²SCAN response to a field in VASP, 4 runs (97 to 104 atoms): 2,072 to 5,077 s each on 16 vCPUs (AMD EPYC, Intel Xeon).", "r²SCAN+rVV10 force constants in VASP, 4 runs (97 to 104 atoms): 434 to 971 s each on 16 vCPUs (AMD EPYC, Intel Xeon).", "r²SCAN+rVV10 elastic constants in VASP, 6 runs (97 to 104 atoms): 544 to 1,499 s each on 16 vCPUs (AMD EPYC).", "HSE06 levels in VASP, 4 runs (97 to 104 atoms): 163 to 305 s each on 16 vCPUs (AMD EPYC, Intel Xeon).", "r²SCAN optical spectrum in VASP, 4 runs (97 to 104 atoms): 658 to 879 s each on 16 vCPUs (AMD EPYC)."]}